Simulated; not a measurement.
{"formula": "K2PtTe2", "space_group": "Immm", "property": "refractive index and optical absorption", "method": {"name": "r²SCAN+rVV10 by independent particles, moved to HSE06's gap, without excitons, local fields, phonons or spin–orbit coupling", "program": "dft", "known_error": "In our tests on 54 crystals with direct gaps over 1.2 eV, it missed the refractive index measured below the gap by 3% on average, while Abbe numbers were about a quarter too high, and absorption near the edge was often only half the measured."}, "notes": ["If p, d or f levels of Pt and Te form a band edge, spin–orbit coupling mixes them, which can brighten a weak or forbidden transition, though not one that parity forbids, and can shrink the spread between polarisations.", "The onsets share the error of HSE06's gap. In our tests on nine compounds of Pd, Pt or Ir without moments, none an oxide, fluoride or chloride, HSE06 missed the measured gap by 0.3 eV on average, either way.", "Coordinates of k are in the reciprocal axes of the conventional cell.", "The remaining notes are on the crystal's structure and ground state.", "Without spin–orbit coupling, a narrow gap in r²SCAN+rVV10 of a compound of Sb, Te, Hg or Tl can be too wide as well as too narrow."], "caution": "Some of these results are doubtful; see the notes after them.", "values": {"refractive_index_at_long_wavelengths": 2.57, "electronic_permittivity": 6.62, "refractive_index_at_589_nm": 2.99, "refractive_index_at_589_nm_by_polarisation": {"along a": 3.55, "along b": 3.06, "along c": 2.2}, "birefringence_at_long_wavelengths": 0.856, "birefringence_at_589_nm": 1.351, "abbe_number": null, "onset_of_direct_absorption_at_1_per_μm_eV": 2.46, "onset_above_band_gap_eV": 0.95, "onset_of_direct_absorption_at_10_per_μm_eV": 2.55, "direct_absorption_at_589_nm_per_μm": 0, "efficiency_of_an_ideal_solar_cell_0.5_μm_thick_by_direct_absorption_percent": 8.5}, "structure": {"cell": {"a": 3.968, "b": 7.862, "c": 10.181}, "sites": [["K", "4i", 0, 0, 0.2946], ["Pt", "2b", 0, 0.5, 0.5], ["Te", "4g", 0, 0.2234, 0]], "relaxed_in": "r²SCAN+rVV10", "starting_structure": "a calculated one from the Materials Project"}, "ground_state": {"method": "r²SCAN+rVV10", "program": "dft", "energy_above_hull_meV_per_atom": 0, "magnetic_order": "none"}, "notes_on_the_results": {"notes": ["Every transition is moved up by 0.63 eV, which makes the least direct gap 2.20 eV, as in HSE06. The band gap in HSE06 is 1.52 eV, and without phonons nothing is absorbed between the two.", "The transition across r²SCAN+rVV10's least direct gap, at a point near k = (0.23, 0.5, 0.05), is forbidden or nearly so: its Kane energy 2|p|²/m is under 0.01 eV. The first transition at that point whose mean Kane energy is 1 eV or more lies 0.30 eV higher.", "Some polarisation reaches 1 per μm at 2.45 eV, and at 3.03 eV all of them do, a spread of 0.58 eV. By axis, it is first reached at 2.50 eV along a, 2.45 eV along b and 3.03 eV along c.", "Up to 9 eV, the mean ε₂, smoothed, has peaks of 11 at 3.3 eV and 9.6 at 5.4 eV.", "The mean index rises by 0.7322 from 656 to 486 nm, for an Abbe number of 2.7, which doesn't count, since the crystal absorbs at or near those wavelengths.", "Sunlight (AM1.5G) offers 28.5 mA/cm² above the band gap of 1.52 eV, of which a film 500 nm thick on a mirror, with no reflection at its front, absorbs 7.8 by direct transitions. With only the radiative loss of a perfect absorber with that gap, a film's efficiency would be 8.5%. With so indirect a gap a real film also absorbs with a phonon's help, as silicon does, and could be far more efficient.", "Spin–orbit coupling, which is left out, narrows the least direct gap by 0.15 eV, and may move the onsets by as much. The absorption at 589 nm could then be much stronger."]}, "run_times": {"this_property": ["HSE06 single point with band energies (5 atoms, 135 k-points, bands at 7 k-points): 23 s on 16 vCPUs (AMD EPYC).", "r²SCAN+rVV10 single point with independent-particle optics, 2 runs (5 atoms, 135 k-points): 15 s (1 k-point for the optics, 16 empty bands) and 1.9 min (34 empty bands) on 4 vCPUs (AMD EPYC).", "Together these used 15 vCPU-minutes."]}}